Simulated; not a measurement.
{"material": "amorphous SiO₂/largely crystalline HfO₂ with an oxide layer of 75% P and 25% Al", "family": "dipole layers between amorphous silica and largely crystalline hafnia", "design": {"dopant": "P", "codopant": "Al", "share": 25}, "added_cations_1e14_per_cm2": {"Al": 1.81, "P": 5.44}, "method": "Learned potentials made this structure. NEP89 quenched the two films, and PET-MAD relaxed them, and then, with every mass set to 25 u, melted the middle of the stack at 5000 K, held it at 3200 K for 4.5 ps, cooled it to 1400 K in 9 ps and then to 100 K, and relaxed it. r²SCAN at 500 eV (PAW, Γ point, dipole correction) then relaxed it for up to 12 steps, towards 0.12 eV/Å. Atoms tagged 0 stayed where the potentials put them, and those tagged 2 moved as one body. The undoped stacks' and crystalline oxides' values were calculated beforehand in the DFT code, with the same PAW files. A threshold shift is the vacuum step of a blank, which is the same stack with a layer of HfO₂, less this stack's. In trials with P alone, no chain of bonds joined the silica to the hafnia in 3 of 16 cells. The shift of such a cell is that of two separate faces with the oxide between them, and not of a bonded gate stack.", "check_against_measurements": "This method missed its check: for six elements, differences between mean shifts were 0.32 V off, where 0.25 was allowed and predicting no change gives 0.44. That supports a large change's direction, and not its size. The other quantities are unchecked. Measured with Al alone, in other stacks: +40 mV for each 10¹⁴/cm² (Suarez-Segovia et al., IEEE Electron Device Letters), and +0.12 V for 0.56 nm of its oxide (Zheng et al., IEEE Transactions on Electron Devices, 2022). No measured shift was compared for P.", "limits": "There is no silicon channel, gate metal or fixed charge, and the layer was put at the interface by hand. The potentials have no explicit long-range electrostatics. PET-MAD's energies favour large dipoles more than r²SCAN's do, so it probably exaggerates differences between layers. The slab's free faces can set its gap. The melt's height is fixed by an assumed volume for each oxide, which the added thickness mostly repeats.", "note": "This is one small glass. Its step scatters from glass to glass by 0.6 to 1.2 V, depending on the layer, so only the mean of many is a prediction. A state's shares are as the DFT code divides it among the atoms, and another division would give other shares.", "zero_of_the_shifts": "The blank only adds HfO₂ to HfO₂, which should shift nothing, yet its vacuum step lies 0.26 ± 0.05 V from that of the stack with no layer, for an unknown cause. So the zero of these shifts is unsure by about that much, and those from the blank were mostly more negative than the measured ones.", "threshold_shift_of_all_cells_V": {"mean": -0.291, "standard_error": 0.093, "cells": 126, "mean_from_the_stack_with_no_layer": -0.027}, "r2SCAN": {"vacuum_step_hafnia_less_silica_eV": -1.022, "slab_gap_eV": 3.967, "highest_filled_state_shares": {"Si": 0.0, "O": 0.96, "Hf": 0.04, "Al": 0.0, "P": 0.0}, "lowest_empty_state_shares": {"Si": 0.0, "O": 0.42, "Hf": 0.58, "Al": 0.0, "P": 0.0}, "threshold_shift_V": -0.604, "largest_force_left_eV_per_angstrom": 0.058, "dopants": {"Al": {"effective_coordination_number": 4.56, "oxygen_bond_angstrom": 1.828, "share_of_its_oxygens_on_Si": 0.12, "share_of_its_oxygens_on_Hf": 0.62}, "P": {"effective_coordination_number": 3.88, "oxygen_bond_angstrom": 1.535, "share_of_its_oxygens_on_Si": 0.13, "share_of_its_oxygens_on_Hf": 0.65}}, "Si_O_Si_bridges": 46, "oxygens_on_one_Si": 4, "O_O_bonds": 0}, "structure_from_the_learned_potentials": {"cell_angstrom": [10.5, 10.5, 30.0], "elements": "Si Si O O Si O O Si O Si Si Si O O O O Si Si O O O O Si O O O O O Si O Si O O O O O Si O Si O Si O O O O O O O O O Si O Si Si Si Si O Si O O O O O Si Si O O O O O O Si O O O O O O Hf O O O O O Hf O O Hf O Hf O O Hf O O O Hf Hf O Hf Hf O O Hf O O O O Hf Hf O Hf Hf Hf O O O O Hf O O O O O O O Hf O Hf Hf O O Hf O O O O Hf Hf Hf O Hf O O Al P O O O O O O O P P P P O O O P Al O O O O O O O O", "tags": "10011110111001011101001010100101101010011100011111101000111000010011101011221221211222222111112112122221121222212121111222111111212221212121112211111111111111111111111111", "positions_angstrom": [[7.122, 4.506, 13.092], [10.06, 7.42, 6.363], [2.42, 7.739, 7.501], [3.671, 8.134, 9.82], [0.718, 10.025, 13.777], [0.57, 3.508, 9.442], [6.14, 5.795, 10.019], [6.4, 3.985, 6.909], [3.853, 1.269, 12.048], [2.261, 1.427, 12.008], [8.047, 2.472, 11.445], [7.18, 6.887, 6.056], [9.618, 8.591, 7.414], [5.68, 0.216, 13.443], [2.889, 2.609, 8.425], [0.527, 9.234, 9.726], [0.414, 3.53, 11.047], [7.383, 4.839, 9.59], [6.654, 5.325, 5.966], [0.18, 5.04, 11.58], [2.307, 5.9, 5.705], [6.117, 7.909, 5.326], [4.961, 5.286, 11.048], [0.992, 3.598, 6.899], [4.129, 4.252, 10.099], [8.722, 7.001, 5.497], [9.674, 7.486, 11.305], [6.251, 1.048, 8.473], [8.091, 9.01, 7.779], [5.703, 4.722, 12.378], [3.432, 8.661, 8.351], [1.836, 0.578, 10.7], [1.64, 0.794, 13.402], [0.709, 1.144, 8.347], [7.276, 3.502, 10.483], [4.889, 4.062, 7.479], [9.344, 5.927, 11.374], [2.571, 5.163, 8.18], [4.986, 8.916, 5.951], [1.76, 7.768, 11.57], [1.454, 0.007, 9.247], [0.038, 9.556, 12.409], [0.806, 8.001, 5.459], [0.138, 6.085, 7.124], [6.625, 2.439, 6.328], [5.544, 10.231, 10.715], [7.691, 1.023, 10.883], [8.248, 5.529, 12.528], [9.638, 2.617, 11.436], [8.759, 5.587, 9.907], [3.354, 7.865, 11.369], [2.778, 10.134, 8.344], [0.386, 8.534, 11.201], [1.266, 2.675, 8.234], [3.678, 4.028, 8.545], [6.469, 0.862, 6.848], [4.037, 6.448, 11.666], [4.79, 10.444, 12.148], [7.521, 2.932, 12.927], [7.447, 4.266, 8.108], [7.717, 10.283, 6.792], [4.834, 8.659, 7.557], [3.55, 8.438, 5.264], [6.782, 0.22, 9.806], [1.484, 5.181, 6.954], [7.299, 7.582, 7.542], [1.696, 2.9, 11.752], [7.729, 9.504, 9.276], [10.006, 10.306, 14.854], [5.354, 0.035, 5.923], [3.915, 9.068, 12.298], [2.321, 7.546, 5.886], [6.936, 4.833, 14.723], [6.832, 1.136, 18.71], [3.688, 4.339, 24.685], [6.133, 7.834, 24.732], [7.253, 0.822, 21.134], [6.453, 6.082, 22.92], [7.57, 0.834, 23.2], [0.414, 3.848, 17.999], [3.732, 6.078, 22.724], [9.549, 8.23, 17.469], [2.445, 7.746, 21.016], [8.987, 9.581, 22.723], [7.57, 4.333, 23.206], [8.941, 7.834, 24.681], [3.687, 0.834, 24.675], [2.321, 7.831, 23.202], [6.128, 0.829, 24.725], [0.181, 9.947, 17.948], [2.337, 6.713, 15.769], [3.4, 10.02, 18.39], [10.068, 9.077, 20.98], [6.908, 9.178, 17.915], [8.934, 0.836, 24.677], [9.394, 2.273, 15.12], [1.616, 5.17, 17.036], [10.235, 6.081, 24.309], [10.289, 7.187, 20.7], [2.321, 4.333, 23.206], [4.986, 9.579, 24.304], [6.452, 2.584, 22.918], [1.207, 9.582, 22.922], [5.132, 5.308, 18.705], [2.897, 5.298, 18.722], [6.132, 4.329, 24.736], [1.016, 2.456, 19.944], [8.98, 2.587, 22.724], [4.984, 6.08, 24.312], [2.318, 0.834, 23.205], [3.731, 2.59, 22.726], [8.376, 6.058, 20.468], [7.573, 7.831, 23.206], [3.18, 2.744, 20.324], [1.202, 6.081, 22.915], [9.118, 9.94, 19.515], [3.65, 8.894, 15.879], [5.12, 9.079, 19.86], [7.114, 2.562, 20.158], [8.939, 4.339, 24.682], [3.734, 9.579, 22.72], [1.201, 2.582, 22.915], [4.753, 6.955, 17.684], [3.376, 2.425, 18.367], [2.884, 0.876, 21.051], [10.331, 4.7, 20.266], [3.182, 1.066, 17.07], [0.774, 6.608, 18.421], [10.234, 9.581, 24.311], [1.535, 6.043, 20.296], [0.883, 7.829, 24.732], [0.877, 0.834, 24.734], [4.983, 2.582, 24.311], [2.434, 4.426, 21.112], [0.882, 4.33, 24.732], [7.696, 4.286, 21.097], [3.69, 7.832, 24.674], [3.192, 9.537, 20.399], [10.232, 2.582, 24.309], [4.912, 8.858, 17.629], [5.214, 3.415, 19.947], [7.058, 9.695, 19.922], [6.457, 9.58, 22.912], [8.98, 6.084, 22.724], [5.768, 1.02, 14.953], [3.466, 3.386, 14.873], [6.387, 4.541, 17.216], [4.611, 4.335, 15.566], [10.253, 5.981, 16.39], [7.893, 8.09, 21.001], [2.301, 3.654, 15.842], [3.934, 1.908, 15.217], [8.784, 6.105, 18.472], [10.441, 3.381, 19.396], [9.877, 6.766, 17.642], [9.072, 0.907, 15.496], [6.142, 4.053, 15.803], [3.339, 3.697, 13.467], [1.434, 8.704, 16.937], [1.275, 0.832, 17.052], [2.268, 8.237, 15.764], [7.152, 0.304, 17.194], [9.065, 0.537, 17.056], [5.369, 0.239, 16.54], [1.592, 8.792, 14.451], [1.114, 9.67, 19.775], [9.042, 2.756, 19.33], [6.442, 6.127, 19.777], [6.404, 2.585, 15.62], [7.566, 0.401, 15.339]]}, "structure_after_r2SCAN": {"cell_angstrom": [10.5, 10.5, 30.0], "elements": "Si Si O O Si O O Si O Si Si Si O O O O Si Si O O O O Si O O O O O Si O Si O O O O O Si O Si O Si O O O O O O O O O Si O Si Si Si Si O Si O O O O O Si Si O O O O O O Si O O O O O O Hf O O O O O Hf O O Hf O Hf O O Hf O O O Hf Hf O Hf Hf O O Hf O O O O Hf Hf O Hf Hf Hf O O O O Hf O O O O O O O Hf O Hf Hf O O Hf O O O O Hf Hf Hf O Hf O O Al P O O O O O O O P P P P O O O P Al O O O O O O O O", "tags": "10011110111001011101001010100101101010011100011111101000111000010011101011221221211222222111112112122221121222212121111222111111212221212121112211111111111111111111111111", "positions_angstrom": [[7.244, 4.529, 13.021], [10.06, 7.42, 6.363], [2.42, 7.739, 7.501], [3.72, 8.144, 9.813], [0.974, 10.072, 13.757], [0.587, 3.502, 9.448], [6.207, 5.792, 9.994], [6.4, 3.985, 6.909], [4.013, 1.304, 11.994], [2.425, 1.497, 11.964], [8.203, 2.479, 11.439], [7.18, 6.887, 6.056], [9.618, 8.591, 7.414], [5.842, 0.222, 13.414], [2.889, 2.609, 8.425], [0.596, 9.263, 9.765], [0.512, 3.526, 11.059], [7.49, 4.899, 9.563], [6.654, 5.325, 5.966], [0.232, 5.044, 11.53], [2.307, 5.9, 5.705], [6.117, 7.909, 5.326], [5.038, 5.286, 11.026], [0.992, 3.598, 6.899], [4.17, 4.27, 10.086], [8.722, 7.001, 5.497], [9.779, 7.529, 11.354], [6.251, 1.048, 8.473], [8.091, 9.01, 7.779], [5.815, 4.703, 12.324], [3.432, 8.661, 8.351], [1.936, 0.652, 10.676], [1.841, 0.869, 13.368], [0.709, 1.144, 8.347], [7.538, 3.586, 10.49], [4.889, 4.062, 7.479], [9.433, 5.975, 11.31], [2.571, 5.163, 8.18], [4.986, 8.916, 5.951], [1.865, 7.761, 11.579], [1.488, 0.041, 9.261], [0.222, 9.601, 12.43], [0.806, 8.001, 5.459], [0.138, 6.085, 7.124], [6.625, 2.439, 6.328], [5.645, 10.214, 10.714], [7.77, 1.074, 10.824], [8.337, 5.568, 12.449], [9.803, 2.541, 11.498], [8.835, 5.731, 9.822], [3.456, 7.881, 11.372], [2.778, 10.134, 8.344], [0.503, 8.552, 11.233], [1.266, 2.675, 8.234], [3.678, 4.028, 8.545], [6.469, 0.862, 6.848], [4.162, 6.474, 11.666], [4.914, 10.457, 12.144], [7.638, 2.945, 12.906], [7.447, 4.266, 8.108], [7.717, 10.283, 6.792], [4.834, 8.659, 7.557], [3.55, 8.438, 5.264], [6.841, 0.241, 9.792], [1.484, 5.181, 6.954], [7.299, 7.582, 7.542], [1.855, 2.975, 11.722], [7.777, 9.517, 9.273], [10.312, 10.342, 14.882], [5.354, 0.035, 5.923], [4.013, 9.096, 12.29], [2.321, 7.546, 5.886], [7.119, 4.911, 14.642], [7.167, 1.271, 18.631], [4.098, 4.464, 24.589], [6.543, 7.958, 24.636], [7.639, 0.943, 21.041], [6.863, 6.206, 22.824], [7.98, 0.958, 23.104], [0.737, 3.981, 17.918], [4.142, 6.203, 22.628], [9.88, 8.348, 17.344], [2.822, 7.862, 20.91], [9.397, 9.706, 22.628], [7.98, 4.457, 23.11], [9.351, 7.959, 24.585], [4.097, 0.959, 24.58], [2.731, 7.955, 23.106], [6.538, 0.954, 24.629], [0.492, 10.073, 17.846], [2.692, 6.823, 15.689], [3.749, 10.093, 18.291], [10.454, 9.21, 20.876], [7.268, 9.312, 17.832], [9.344, 0.96, 24.581], [9.695, 2.32, 14.917], [1.947, 5.29, 16.942], [10.645, 6.206, 24.213], [10.659, 7.327, 20.605], [2.731, 4.458, 23.11], [5.396, 9.704, 24.208], [6.862, 2.708, 22.822], [1.617, 9.707, 22.826], [5.473, 5.42, 18.64], [3.228, 5.435, 18.61], [6.542, 4.453, 24.64], [1.396, 2.601, 19.86], [9.39, 2.712, 22.628], [5.394, 6.205, 24.216], [2.728, 0.958, 23.109], [4.141, 2.714, 22.63], [8.746, 6.183, 20.378], [7.983, 7.956, 23.11], [3.545, 2.862, 20.243], [1.612, 6.206, 22.819], [9.475, 10.049, 19.416], [3.996, 9.002, 15.786], [5.483, 9.184, 19.757], [7.484, 2.685, 20.08], [9.349, 4.464, 24.586], [4.144, 9.704, 22.624], [1.611, 2.707, 22.819], [5.132, 7.048, 17.574], [3.756, 2.518, 18.288], [3.266, 0.991, 20.953], [10.699, 4.825, 20.193], [3.512, 1.153, 17.014], [1.116, 6.738, 18.328], [10.644, 9.706, 24.215], [1.896, 6.164, 20.204], [1.293, 7.954, 24.636], [1.287, 0.958, 24.638], [5.393, 2.707, 24.215], [2.831, 4.564, 21.012], [1.292, 4.454, 24.636], [8.077, 4.408, 21.005], [4.1, 7.957, 24.578], [3.557, 9.654, 20.295], [10.642, 2.707, 24.213], [5.281, 8.949, 17.54], [5.574, 3.539, 19.868], [7.42, 9.814, 19.839], [6.867, 9.705, 22.816], [9.39, 6.208, 22.628], [6.035, 1.092, 14.879], [3.709, 3.443, 14.818], [6.683, 4.613, 17.143], [4.849, 4.385, 15.542], [10.594, 6.102, 16.294], [8.262, 8.216, 20.914], [2.553, 3.707, 15.789], [4.205, 1.971, 15.135], [9.138, 6.235, 18.385], [10.803, 3.509, 19.318], [10.226, 6.892, 17.544], [9.36, 0.994, 15.404], [6.385, 4.118, 15.748], [3.566, 3.762, 13.416], [1.786, 8.825, 16.863], [1.603, 0.959, 17.002], [2.615, 8.346, 15.695], [7.465, 0.439, 17.117], [9.357, 0.708, 16.975], [5.683, 0.348, 16.483], [1.908, 8.873, 14.385], [1.478, 9.788, 19.651], [9.419, 2.854, 19.277], [6.809, 6.23, 19.68], [6.666, 2.656, 15.558], [7.857, 0.488, 15.245]]}, "run_times": ["melt and quench of 2 cells with the learned potential PET-MAD, 64 runs (170 atoms): 2,314 to 6,516 s each on 4 vCPUs (AMD EPYC, Intel Xeon).", "r²SCAN relaxation, 128 runs (170 atoms): 113 to 1,440 s each on 16 vCPUs (AMD EPYC, Intel Xeon).", "HSE06 single point, 3 runs (170 atoms): 576 to 967 s each on 16 vCPUs (AMD EPYC, Intel Xeon)."]}